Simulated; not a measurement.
{"formula": "SrCa4S5", "space_group": "C2/m", "property": "Bader charges", "method": {"name": "r²SCAN, with Bader's analysis of the density", "program": "our DFT code", "known_error": "In our tests on over 100 crystals, our DFT code's and VASP's mean charges of an element differed by 0.01 e in the median, and by about 0.3 e at most, in perchlorates, where our DFT code's match a calculation with all the electrons."}, "notes": ["A Bader charge is not an oxidation state: in a salt it's usually smaller, and in an alloy it also counts how the atoms share the space.", "Our own script averages the atoms' charges, and gives any maximum of the density on a bond between two like atoms of a non-metal or metalloid to those atoms.", "The remaining notes are on the crystal's structure and ground state.", "The gap in r²SCAN is typically 20 to 30% too narrow, by our tests."], "values": {"mean_charges_e": {"Sr": 1.51, "Ca": 1.53, "S": -1.52}, "mean_basin_volumes_Å3": {"Sr": 18.0, "Ca": 13.5, "S": 33.6}}, "structure": {"cell": {"a": 13.527, "b": 4.077, "c": 9.996, "beta": 119.49}, "sites": [["Sr", "2a", 0, 0, 0], ["Ca", "4i", 0.2001, 0, 0.7967], ["Ca", "4i", 0.4008, 0, 0.5986], ["S", "2c", 0, 0, 0.5], ["S", "4i", 0.203, 0, 0.3069], ["S", "4i", 0.3954, 0, 0.1051]], "relaxed_in": "r²SCAN", "starting_structure": "a calculated one from the Alexandria database"}, "ground_state": {"method": "r²SCAN", "program": "our DFT code", "energy_above_hull_meV_per_atom": 11, "magnetic_order": "none"}, "run_times": {"this_property": ["Our DFT code, r²SCAN single point with Bader charges (10 atoms, 180 k-points): 20 s on 4 vCPUs (AMD EPYC)."]}}